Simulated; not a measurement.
{"material": "Er₃Si₅ on ZnS(110)", "family": "semiconductors under one contact", "design": {"semiconductor": "ZnS", "face": "(110)", "contact": "Er3Si5"}, "name": "Er₃Si₅ on ZnS(110)", "semiconductor": "ZnS", "semiconductor_face": "(110)", "contact": "Er3Si5", "contact_structure": "AlB₂ type with ordered vacancies", "contact_space_group": "P-62m", "spin": "none, so any magnetic order is left out", "terminating_element": null, "segregated_element": null, "method": "Periodic cells of alternating semiconductor and contact, each with two interfaces and its own orientation of the contact, which takes the strain. The learned potential PET-MAD chose each cell's endings and arrangement. Our DFT code then relaxed all but the semiconductor's middle in r²SCAN (PAW, 480 eV). A barrier joins r²SCAN's Fermi level to the bulk's HSE06 band edges through the electrostatic potential in that middle, with spin–orbit coupling in the valence edge. It and the interface energy are means of the cell's two interfaces. The interface energy is against the bulk semiconductor and the strained contact, whose strain energy is the learned potential's, at the chemical potentials given, which are in the middle of any range that is left free, and against the pure element for any added atoms. That with no reservoir has each cell at the potentials that favour it least, of those that the two crystals allow. A relaxation has settled once its forces are under 0.12 eV/Å and the next step promises under 0.03 eV, or once they are under 0.35 eV/Å and two steps have gained under 0.03 eV.", "check_against_measurements": {"summary": "The calculated electron barriers were compared with 84 published values, for cleanly laid metals and a few silicides on 16 semiconductors, and their difference between two semiconductors under one contact was 0.42 eV off (root mean square), or 0.38 eV without two partly finished cases. Diamond, SiC, GaN and ZnO were then set aside, as their barriers had been 0.6 to 1.2 eV off in separate checks of changing the contact, and on the other eleven it was 0.30 eV off, against 0.58 eV for predicting none, with barriers that were 0.16 eV too low on average, and nearly 0.4 eV on ZnS, ZnTe and CdTe. The difference between two contacts on one III–V crystal was worse than predicting none, and so was that between two nitrides or other such compounds on Si or Ge. On Ge, counting a later comparison, six of the seven contacts that were calculated under 0.35 eV measure 0.49 to 0.60. The ordered alloys, InAs, GaSb, AlSb, AlP, BP, BAs, BeTe, CdSe, the polar faces of CdS, compound contacts on any of these but Si and Ge, hole barriers, interface energies and the effect of changing the face are unchecked.", "properties": {"electron barrier": {"bar": "missed, with an error in a change of 0.42 eV, against a bar of 0.40 and 1.50 for predicting no change, once two partly finished cases are counted", "least_change_taken_as_resolved": "0.45 eV"}}, "failed": {"a barrier's change between two contacts on one III–V crystal": "an error in a change of 0.22 eV, against a bar of 0.40 and 0.17 for predicting no change", "a barrier's change between two nitrides or other such compounds on Si or Ge": "an error in a change of 0.36 eV, against a bar of 0.40 and 0.26 for predicting no change"}}, "known_limit": "Where our DFT code holds a lanthanide's 4f shell in the core, it uses pslibrary's PAW files with an added f projector. That projector was set by agreement with VASP, so a repeat in VASP isn't wholly independent.", "notes": ["the 4f electrons of Er are held in the core, as for a trivalent atom", "every interface is clean and at 0 K; the search lets the outer 3 to 4 Å of each crystal mix, which for a reactive metal can take up most or all of the contact, as that may be only 11 Å thick", "the search is short and can miss the lowest arrangement, and the barriers have no image lowering or band bending", "the k-mesh is shifted to leave out the zone's centre, so states at a band's very edge aren't sampled; a negative barrier means that the Fermi level lies in the band, and its size is rough", "VASP supplied the band edges' small steps from the k-mesh to the true extrema, and the spin–orbit shift", "the learned potential was given Y in place of Er"], "caution": "Some of these results are doubtful; see the notes after them.", "electron_barrier_eV": 1.15, "hole_barrier_eV": 2.21, "hse06_band_gap_eV": 3.36, "interface_energy_J_per_m2": 0.08, "interface_energy_with_no_reservoir_J_per_m2": 0.83, "values_are": "means over the cells", "cells_without_a_result": 0, "barrier_standard_error_eV": 0.24, "barrier_standard_error_is": "from these cells' scatter", "chemical_potentials_against_the_elements_eV": {"Zn": -0.98, "S": -0.98, "Er": -0.93, "Si": -0.56}, "cells": [{"contact_face": "(10-10)", "contact_strains_percent": [6.9, -4.7], "area_angstrom2": 82.1, "formula": "Er24S52Si34Zn47", "electron_barrier_eV": 0.9, "hole_barrier_eV": 2.45, "interface_energy_J_per_m2": 0.01, "rough_electron_barriers_at_the_semiconductors_upper_and_lower_faces_from_the_field_in_its_middle_eV": [1.15, 0.66], "k_mesh": [4, 4, 1], "largest_force_eV_per_angstrom": 0.094, "relaxation_settled": true, "thickest_mixed_layer_angstrom": 2.6, "contact_atoms": 58, "contact_atoms_over_3.6_angstrom_from_the_semiconductors": 34, "structure_from_the_learned_potential": {"lattice_angstrom": [[7.62, 0.0, 0.0], [0.0, 10.776, 0.0], [2.275, -0.26, 38.956]], "species": ["Er", "Si", "Er", "Er", "Si", "Si", "Si", "Si", "Zn", "Si", "Er", "Si", "Zn", "Er", "S", "Er", "Er", "Er", "S", "S", "S", "S", "S", "S", "S", "Zn", "Zn", "Zn", "Zn", "Zn", "Zn", "Zn", "Zn", "S", "S", "S", "S", "S", "S", "S", "S", "Zn", "Zn", "Zn", "Zn", "S", "S", "S", "S", "Zn", "Zn", "Zn", "Zn", "S", "S", "S", "S", "Zn", "Zn", "Zn", "Zn", "S", "S", "S", "S", "Zn", "Zn", "Zn", "Zn", "S", "S", "S", "S", "Zn", "Zn", "Zn", "Zn", "S", "S", "S", "S", "Zn", "Zn", "Zn", "Zn", "S", "S", "S", "S", "Zn", "Zn", "Zn", "Zn", "S", "S", "S", "S", "Zn", "Zn", "Zn", "Zn", "Zn", "Zn", "Zn", "S", "Zn", "S", "S", "S", "S", "S", "Zn", "Er", "S", "S", "Er", "Er", "Er", "Si", "Si", "Si", "Si", "Si", "Si", "Er", "Er", "Er", "Si", "Si", "Si", "Si", "Si", "Si", "Er", "Er", "Er", "Si", "Si", "Si", "Si", "Si", "Si", "Si", "Si", "Si", "Er", "Er", "Er", "Er", "Er", "Er", "Si", "Si", "Si", "Si", "Si", "Si"], "cartesian_positions_angstrom": [[5.563, 1.106, -15.356], [1.11, 0.761, -15.238], [0.292, 8.409, -15.284], [2.924, 4.576, -15.128], [5.771, 4.145, -14.888], [3.117, 7.51, -14.714], [4.969, 8.951, -14.92], [0.111, 5.471, -14.769], [0.36, 2.996, -14.382], [3.144, 1.934, -13.978], [2.526, 10.071, -13.221], [7.598, 0.912, -13.056], [5.748, 10.105, -12.84], [5.562, 6.656, -12.879], [0.079, 8.578, -12.481], [5.481, 2.761, -12.291], [1.681, 6.549, -12.25], [1.698, 2.799, -11.708], [3.677, 4.766, -11.73], [7.375, 4.686, -11.569], [4.164, 9.122, -11.386], [5.686, 1.45, -9.702], [5.721, 6.836, -9.574], [2.028, 1.251, -9.541], [1.853, 6.817, -9.516], [3.971, 10.592, -9.581], [3.824, 5.607, -9.383], [7.542, 5.514, -9.314], [7.595, 0.304, -9.218], [5.69, 8.068, -7.641], [5.689, 2.693, -7.666], [1.955, 2.673, -7.606], [1.901, 8.144, -7.609], [3.811, 4.056, -7.663], [7.588, 9.468, -7.628], [3.822, 9.445, -7.593], [0.019, 3.974, -7.62], [5.727, 6.73, -5.732], [5.71, 1.366, -5.748], [1.902, 6.745, -5.741], [1.908, 1.342, -5.717], [-0.012, 0.016, -5.68], [0.008, 5.372, -5.708], [3.819, 0.008, -5.688], [3.813, 5.39, -5.706], [0.0, 9.429, -3.81], [0.0, 4.041, -3.81], [3.81, 9.429, -3.81], [3.81, 4.041, -3.81], [1.905, 2.694, -3.81], [1.905, 8.082, -3.81], [5.715, 2.694, -3.81], [5.715, 8.082, -3.81], [1.905, 1.347, -1.905], [1.905, 6.735, -1.905], [5.715, 1.347, -1.905], [5.715, 6.735, -1.905], [3.81, 5.388, -1.905], [3.81, 0.0, -1.905], [7.62, 5.388, -1.905], [7.62, 0.0, -1.905], [3.81, 4.041, 0.0], [3.81, 9.429, 0.0], [0.0, 4.041, 0.0], [0.0, 9.429, 0.0], [5.715, 8.082, 0.0], [5.715, 2.694, 0.0], [1.905, 8.082, 0.0], [1.905, 2.694, 0.0], [5.715, 6.735, 1.905], [5.715, 1.347, 1.905], [1.905, 6.735, 1.905], [1.905, 1.347, 1.905], [0.0, 0.0, 1.905], [0.0, 5.388, 1.905], [3.81, 0.0, 1.905], [3.81, 5.388, 1.905], [0.0, 9.429, 3.81], [0.0, 4.041, 3.81], [3.81, 9.429, 3.81], [3.81, 4.041, 3.81], [1.905, 2.694, 3.81], [1.905, 8.082, 3.81], [5.715, 2.694, 3.81], [5.715, 8.082, 3.81], [1.882, 1.34, 5.754], [1.9, 6.77, 5.744], [5.734, 1.323, 5.72], [5.724, 6.77, 5.748], [3.811, 5.443, 5.638], [3.801, 0.011, 5.712], [0.004, 5.389, 5.719], [0.006, -0.024, 5.706], [3.806, 3.885, 7.377], [0.007, 4.042, 7.639], [3.804, 9.528, 7.678], [0.001, 9.45, 7.681], [1.945, 8.127, 7.662], [5.665, 8.132, 7.668], [5.758, 2.653, 7.636], [1.872, 2.639, 7.714], [3.803, 5.288, 9.083], [0.051, 0.31, 9.259], [-0.022, 5.429, 9.512], [5.636, 6.724, 9.504], [3.827, 10.84, 9.626], [1.945, 6.713, 9.506], [5.743, 1.444, 9.662], [1.923, 1.463, 9.793], [3.86, 4.2, 11.145], [3.873, 9.58, 11.522], [5.707, 2.89, 11.598], [3.773, 7.0, 11.494], [-0.037, 4.35, 11.547], [7.354, 8.626, 12.235], [2.013, 2.854, 12.48], [7.627, 6.242, 13.722], [5.236, 9.716, 13.804], [5.756, 1.919, 13.875], [2.848, 5.387, 14.006], [0.793, 9.224, 13.977], [4.752, 6.769, 14.188], [2.428, 0.104, 14.162], [7.478, 3.396, 14.514], [5.058, 4.356, 15.864], [7.726, 0.835, 15.88], [2.6, 7.941, 15.903], [7.259, 8.601, 15.946], [4.656, 1.404, 15.918], [2.033, 4.975, 16.15], [5.381, 7.235, 16.456], [2.825, 10.806, 16.524], [7.791, 3.596, 16.86], [5.232, 9.858, 17.903], [2.731, 2.658, 17.972], [7.718, 6.285, 17.987], [5.838, 2.186, 17.864], [3.357, 5.834, 17.954], [0.846, 9.425, 17.888], [2.836, 0.063, 19.392], [7.879, 3.646, 19.469], [5.266, 7.224, 19.307], [4.773, 1.409, 19.856], [2.114, 5.034, 19.85], [7.185, 8.545, 19.768], [2.552, 7.99, 19.986], [7.662, 0.765, 19.946], [5.132, 4.4, 20.037], [5.147, 9.787, 21.746], [2.602, 2.595, 21.567], [7.711, 6.198, 22.0], [2.276, 10.467, 21.751], [7.343, 3.255, 21.846], [4.901, 6.912, 21.824], [8.009, 9.139, 21.862], [5.397, 1.871, 22.259], [3.022, 5.583, 21.95]]}, "structure_relaxed_in_r2scan": {"lattice_angstrom": [[7.62, 0.0, 0.0], [0.0, 10.776, 0.0], [2.256, -0.133, 38.791]], "species": ["Er", "Si", "Er", "Er", "Si", "Si", "Si", "Si", "Zn", "Si", "Er", "Si", "Zn", "Er", "S", "Er", "Er", "Er", "S", "S", "S", "S", "S", "S", "S", "Zn", "Zn", "Zn", "Zn", "Zn", "Zn", "Zn", "Zn", "S", "S", "S", "S", "S", "S", "S", "S", "Zn", "Zn", "Zn", "Zn", "S", "S", "S", "S", "Zn", "Zn", "Zn", "Zn", "S", "S", "S", "S", "Zn", "Zn", "Zn", "Zn", "S", "S", "S", "S", "Zn", "Zn", "Zn", "Zn", "S", "S", "S", "S", "Zn", "Zn", "Zn", "Zn", "S", "S", "S", "S", "Zn", "Zn", "Zn", "Zn", "S", "S", "S", "S", "Zn", "Zn", "Zn", "Zn", "S", "S", "S", "S", "Zn", "Zn", "Zn", "Zn", "Zn", "Zn", "Zn", "S", "Zn", "S", "S", "S", "S", "S", "Zn", "Er", "S", "S", "Er", "Er", "Er", "Si", "Si", "Si", "Si", "Si", "Si", "Er", "Er", "Er", "Si", "Si", "Si", "Si", "Si", "Si", "Er", "Er", "Er", "Si", "Si", "Si", "Si", "Si", "Si", "Si", "Si", "Si", "Er", "Er", "Er", "Er", "Er", "Er", "Si", "Si", "Si", "Si", "Si", "Si"], "cartesian_positions_angstrom": [[5.644, 0.981, -15.359], [1.167, 0.675, -15.2], [0.327, 8.296, -15.302], [2.903, 4.466, -15.194], [5.752, 4.044, -14.791], [3.174, 7.368, -14.628], [4.999, 8.839, -14.842], [0.111, 5.372, -14.71], [0.329, 2.879, -14.377], [3.272, 1.83, -13.927], [2.58, 9.945, -13.241], [7.686, 0.85, -12.999], [5.788, 10.1, -12.804], [5.601, 6.522, -12.935], [0.113, 8.466, -12.514], [5.515, 2.678, -12.238], [1.653, 6.418, -12.304], [1.753, 2.76, -11.743], [3.691, 4.687, -11.694], [7.403, 4.575, -11.519], [4.209, 9.289, -11.307], [5.671, 1.512, -9.64], [5.696, 6.827, -9.595], [1.992, 1.338, -9.5], [1.836, 6.819, -9.552], [3.932, 10.707, -9.537], [3.791, 5.591, -9.431], [7.531, 5.512, -9.339], [7.577, 0.353, -9.239], [5.669, 8.083, -7.685], [5.678, 2.746, -7.635], [1.938, 2.719, -7.581], [1.888, 8.153, -7.66], [3.794, 4.092, -7.638], [7.576, 9.482, -7.66], [3.801, 9.464, -7.588], [0.007, 4.02, -7.588], [5.719, 6.759, -5.737], [5.704, 1.371, -5.738], [1.893, 6.772, -5.747], [1.897, 1.347, -5.708], [-0.02, 0.009, -5.7], [-0.001, 5.406, -5.7], [3.81, 0.016, -5.69], [3.805, 5.422, -5.703], [0.0, 9.429, -3.81], [0.0, 4.041, -3.81], [3.81, 9.429, -3.81], [3.81, 4.041, -3.81], [1.905, 2.694, -3.81], [1.905, 8.082, -3.81], [5.715, 2.694, -3.81], [5.715, 8.082, -3.81], [1.905, 1.347, -1.905], [1.905, 6.735, -1.905], [5.715, 1.347, -1.905], [5.715, 6.735, -1.905], [3.81, 5.388, -1.905], [3.81, 0.0, -1.905], [7.62, 5.388, -1.905], [7.62, 0.0, -1.905], [3.81, 4.041, 0.0], [3.81, 9.429, 0.0], [0.0, 4.041, 0.0], [0.0, 9.429, 0.0], [5.715, 8.082, 0.0], [5.715, 2.694, 0.0], [1.905, 8.082, 0.0], [1.905, 2.694, 0.0], [5.715, 6.735, 1.905], [5.715, 1.347, 1.905], [1.905, 6.735, 1.905], [1.905, 1.347, 1.905], [0.0, 0.0, 1.905], [0.0, 5.388, 1.905], [3.81, 0.0, 1.905], [3.81, 5.388, 1.905], [0.0, 9.429, 3.81], [0.0, 4.041, 3.81], [3.81, 9.429, 3.81], [3.81, 4.041, 3.81], [1.905, 2.694, 3.81], [1.905, 8.082, 3.81], [5.715, 2.694, 3.81], [5.715, 8.082, 3.81], [1.879, 1.343, 5.752], [1.898, 6.775, 5.743], [5.731, 1.327, 5.716], [5.723, 6.774, 5.75], [3.809, 5.449, 5.653], [3.798, 0.017, 5.725], [0.003, 5.39, 5.739], [0.002, -0.024, 5.723], [3.799, 3.881, 7.379], [0.005, 4.04, 7.65], [3.799, 9.531, 7.683], [-0.003, 9.451, 7.694], [1.944, 8.132, 7.684], [5.658, 8.135, 7.698], [5.755, 2.654, 7.655], [1.869, 2.627, 7.754], [3.784, 5.278, 9.093], [0.048, 0.3, 9.305], [-0.037, 5.435, 9.54], [5.608, 6.716, 9.513], [3.825, 10.832, 9.665], [1.94, 6.709, 9.505], [5.739, 1.448, 9.667], [1.921, 1.459, 9.823], [3.857, 4.205, 11.15], [3.905, 9.515, 11.52], [5.698, 2.908, 11.637], [3.749, 6.97, 11.523], [-0.053, 4.381, 11.584], [7.343, 8.595, 12.261], [2.0, 2.955, 12.53], [7.604, 6.23, 13.776], [5.249, 9.676, 13.792], [5.788, 1.889, 13.869], [2.82, 5.434, 14.004], [0.815, 9.226, 13.974], [4.768, 6.782, 14.172], [2.4, 0.164, 14.1], [7.505, 3.395, 14.55], [5.01, 4.345, 15.806], [7.693, 0.8, 15.87], [2.581, 7.898, 15.88], [7.214, 8.612, 15.912], [4.64, 1.416, 15.874], [2.006, 4.974, 16.137], [5.353, 7.183, 16.48], [2.835, 10.78, 16.444], [7.768, 3.544, 16.893], [5.246, 9.861, 17.874], [2.765, 2.681, 17.931], [7.736, 6.303, 17.972], [5.837, 2.17, 17.794], [3.413, 5.867, 17.86], [0.842, 9.408, 17.821], [2.849, 0.083, 19.31], [7.922, 3.691, 19.482], [5.294, 7.228, 19.291], [4.783, 1.41, 19.779], [2.18, 5.056, 19.743], [7.192, 8.57, 19.696], [2.558, 8.004, 19.935], [7.674, 0.782, 19.861], [5.147, 4.384, 19.954], [5.167, 9.778, 21.633], [2.611, 2.595, 21.42], [7.708, 6.204, 21.781], [2.298, 10.466, 21.647], [7.349, 3.272, 21.781], [4.889, 6.913, 21.735], [8.033, 9.158, 21.768], [5.444, 1.851, 22.14], [3.022, 5.589, 21.854]]}}, {"contact_face": "(10-10)", "contact_strains_percent": [6.9, -4.7], "area_angstrom2": 82.1, "formula": "Er28S53Si41Zn49", "electron_barrier_eV": 1.39, "hole_barrier_eV": 1.97, "interface_energy_J_per_m2": 0.16, "rough_electron_barriers_at_the_semiconductors_upper_and_lower_faces_from_the_field_in_its_middle_eV": [1.65, 1.13], "k_mesh": [4, 4, 1], "largest_force_eV_per_angstrom": 0.042, "relaxation_settled": true, "thickest_mixed_layer_angstrom": 1.4, "contact_atoms": 69, "contact_atoms_over_3.6_angstrom_from_the_semiconductors": 49, "structure_from_the_learned_potential": {"lattice_angstrom": [[7.62, 0.0, 0.0], [0.0, 10.776, 0.0], [2.716, 3.978, 42.153]], "species": ["Er", "Er", "Er", "Si", "Si", "Si", "Si", "Si", "Si", "Er", "Zn", "Zn", "Er", "Er", "Er", "S", "S", "Zn", "S", "S", "S", "S", "S", "Zn", "S", "Zn", "Zn", "Zn", "Zn", "Zn", "Zn", "Zn", "S", "S", "S", "S", "S", "S", "S", "S", "Zn", "Zn", "Zn", "Zn", "S", "S", "S", "S", "Zn", "Zn", "Zn", "Zn", "S", "S", "S", "S", "Zn", "Zn", "Zn", "Zn", "S", "S", "S", "S", "Zn", "Zn", "Zn", "Zn", "S", "S", "S", "S", "Zn", "Zn", "Zn", "Zn", "S", "S", "S", "S", "Zn", "Zn", "Zn", "Zn", "S", "S", "S", "S", "Zn", "Zn", "Zn", "Zn", "S", "S", "S", "Zn", "S", "Zn", "Zn", "Zn", "Zn", "Zn", "S", "Zn", "S", "S", "S", "Zn", "S", "Zn", "S", "S", "Er", "S", "Er", "Zn", "Si", "S", "Er", "Si", "Si", "Si", "Si", "Er", "Er", "Si", "Si", "Er", "Si", "Si", "Si", "Si", "Er", "Er", "Er", "Si", "Si", "Si", "Si", "Si", "Si", "Si", "Si", "Si", "Er", "Er", "Er", "Er", "Er", "Er", "Si", "Si", "Si", "Si", "Si", "Si", "Er", "Er", "Er", "Si", "Si", "Si", "Si", "Si", "Si", "Si", "Si", "Si", "Er", "Er", "Er"], "cartesian_positions_angstrom": [[2.666, 1.16, -15.187], [5.236, 8.287, -15.014], [0.143, 4.71, -14.992], [2.926, 3.978, -14.688], [0.458, 7.601, -14.694], [5.479, 0.436, -14.655], [4.863, 5.323, -14.699], [2.407, 8.994, -14.55], [7.467, 1.838, -14.491], [0.11, 10.086, -13.204], [6.15, 6.463, -12.983], [3.556, 10.862, -12.788], [5.323, 2.933, -12.829], [2.22, 7.118, -12.067], [1.684, 2.774, -12.137], [7.466, 4.703, -11.931], [3.572, 4.61, -11.58], [5.779, 8.103, -11.33], [3.806, 9.249, -11.193], [0.293, 8.999, -10.929], [5.731, 1.427, -9.863], [1.897, 1.45, -9.705], [1.956, 6.661, -9.407], [-0.013, 5.47, -9.465], [5.697, 6.728, -9.396], [7.622, 10.846, -9.476], [3.834, 10.856, -9.488], [3.849, 5.341, -9.356], [5.742, 2.588, -7.779], [1.89, 8.154, -7.601], [1.898, 2.673, -7.674], [5.711, 8.141, -7.548], [7.606, 3.997, -7.689], [3.805, 9.496, -7.598], [-0.014, 9.502, -7.57], [3.846, 3.933, -7.582], [5.718, 6.723, -5.707], [5.72, 1.373, -5.763], [1.903, 6.732, -5.736], [1.902, 1.37, -5.737], [-0.003, 0.036, -5.662], [0.003, 5.361, -5.737], [3.814, 0.034, -5.679], [3.811, 5.372, -5.712], [0.0, 9.429, -3.81], [0.0, 4.041, -3.81], [3.81, 9.429, -3.81], [3.81, 4.041, -3.81], [1.905, 2.694, -3.81], [1.905, 8.082, -3.81], [5.715, 2.694, -3.81], [5.715, 8.082, -3.81], [1.905, 1.347, -1.905], [1.905, 6.735, -1.905], [5.715, 1.347, -1.905], [5.715, 6.735, -1.905], [3.81, 5.388, -1.905], [3.81, 0.0, -1.905], [7.62, 5.388, -1.905], [7.62, 0.0, -1.905], [3.81, 4.041, 0.0], [3.81, 9.429, 0.0], [0.0, 4.041, 0.0], [0.0, 9.429, 0.0], [5.715, 8.082, 0.0], [5.715, 2.694, 0.0], [1.905, 8.082, 0.0], [1.905, 2.694, 0.0], [5.715, 6.735, 1.905], [5.715, 1.347, 1.905], [1.905, 6.735, 1.905], [1.905, 1.347, 1.905], [0.0, 0.0, 1.905], [0.0, 5.388, 1.905], [3.81, 0.0, 1.905], [3.81, 5.388, 1.905], [0.0, 9.429, 3.81], [0.0, 4.041, 3.81], [3.81, 9.429, 3.81], [3.81, 4.041, 3.81], [1.905, 2.694, 3.81], [1.905, 8.082, 3.81], [5.715, 2.694, 3.81], [5.715, 8.082, 3.81], [1.928, 1.31, 5.693], [1.92, 6.77, 5.74], [5.699, 1.317, 5.708], [5.697, 6.778, 5.751], [3.813, 5.399, 5.724], [3.817, -0.063, 5.766], [-0.006, 5.465, 5.646], [0.001, -0.008, 5.71], [7.603, 3.972, 7.418], [7.626, 9.399, 7.596], [3.804, 4.088, 7.656], [1.933, 2.727, 7.529], [3.827, 9.439, 7.764], [5.661, 2.7, 7.579], [1.923, 8.055, 7.719], [5.727, 8.044, 7.748], [0.066, 5.302, 9.21], [7.609, 10.818, 9.399], [1.825, 1.451, 9.463], [3.775, 10.962, 9.542], [5.751, 1.425, 9.53], [1.88, 6.711, 9.604], [5.793, 6.664, 9.625], [3.821, 5.346, 9.691], [0.178, 4.225, 11.333], [5.921, 2.86, 11.397], [7.491, 9.494, 11.337], [3.989, 4.045, 11.621], [-0.06, 6.875, 11.803], [3.518, 10.743, 11.941], [2.002, 2.365, 12.043], [1.84, 9.284, 12.541], [2.759, 7.159, 13.089], [7.104, 1.547, 13.181], [5.715, 10.026, 13.331], [5.033, 7.097, 13.592], [3.039, 2.956, 14.89], [1.258, 6.345, 14.637], [0.197, 8.416, 14.801], [5.326, 4.925, 15.59], [0.309, 1.51, 15.685], [5.706, 8.076, 15.701], [0.874, 4.292, 15.727], [2.882, 8.543, 15.78], [3.282, 0.674, 15.525], [2.714, 5.808, 16.699], [0.392, 9.646, 17.103], [5.044, 2.139, 16.314], [5.262, 10.371, 17.708], [0.145, 6.794, 17.69], [2.72, 3.179, 17.823], [4.698, 7.178, 17.674], [7.151, 3.668, 17.668], [2.289, 10.946, 17.644], [-0.052, 9.332, 19.49], [2.556, 5.81, 19.258], [5.192, 2.218, 19.036], [5.692, 8.0, 19.667], [0.662, 4.443, 19.65], [3.265, 0.86, 19.71], [0.314, 1.474, 19.742], [2.812, 8.696, 19.711], [5.377, 5.055, 19.75], [5.416, 10.457, 21.475], [0.318, 6.896, 21.459], [2.859, 3.299, 21.476], [0.727, 9.86, 21.665], [3.219, 6.249, 21.592], [5.766, 2.632, 21.514], [2.643, 0.431, 22.052], [5.135, 7.581, 21.958], [0.047, 3.997, 21.928], [0.203, 1.445, 23.48], [2.782, 8.597, 23.479], [5.296, 5.001, 23.449], [7.019, 8.932, 23.501], [1.961, 5.363, 23.475], [4.594, 1.787, 23.468], [2.615, 0.399, 25.041], [5.128, 7.595, 25.096], [0.064, 4.02, 25.087], [0.701, 9.833, 25.305], [3.203, 6.253, 25.348], [5.792, 2.656, 25.352], [2.871, 3.271, 25.45], [5.408, 10.479, 25.584], [0.32, 6.891, 25.512]]}, "structure_relaxed_in_r2scan": {"lattice_angstrom": [[7.62, 0.0, 0.0], [0.0, 10.776, 0.0], [2.653, 4.021, 41.944]], "species": ["Er", "Er", "Er", "Si", "Si", "Si", "Si", "Si", "Si", "Er", "Zn", "Zn", "Er", "Er", "Er", "S", "S", "Zn", "S", "S", "S", "S", "S", "Zn", "S", "Zn", "Zn", "Zn", "Zn", "Zn", "Zn", "Zn", "S", "S", "S", "S", "S", "S", "S", "S", "Zn", "Zn", "Zn", "Zn", "S", "S", "S", "S", "Zn", "Zn", "Zn", "Zn", "S", "S", "S", "S", "Zn", "Zn", "Zn", "Zn", "S", "S", "S", "S", "Zn", "Zn", "Zn", "Zn", "S", "S", "S", "S", "Zn", "Zn", "Zn", "Zn", "S", "S", "S", "S", "Zn", "Zn", "Zn", "Zn", "S", "S", "S", "S", "Zn", "Zn", "Zn", "Zn", "S", "S", "S", "Zn", "S", "Zn", "Zn", "Zn", "Zn", "Zn", "S", "Zn", "S", "S", "S", "Zn", "S", "Zn", "S", "S", "Er", "S", "Er", "Zn", "Si", "S", "Er", "Si", "Si", "Si", "Si", "Er", "Er", "Si", "Si", "Er", "Si", "Si", "Si", "Si", "Er", "Er", "Er", "Si", "Si", "Si", "Si", "Si", "Si", "Si", "Si", "Si", "Er", "Er", "Er", "Er", "Er", "Er", "Si", "Si", "Si", "Si", "Si", "Si", "Er", "Er", "Er", "Si", "Si", "Si", "Si", "Si", "Si", "Si", "Si", "Si", "Er", "Er", "Er"], "cartesian_positions_angstrom": [[2.746, 1.129, -15.175], [5.3, 8.264, -15.018], [0.194, 4.685, -15.023], [2.971, 3.928, -14.648], [0.52, 7.553, -14.65], [5.527, 0.404, -14.567], [4.887, 5.299, -14.631], [2.461, 8.959, -14.496], [7.52, 1.827, -14.433], [0.171, 10.061, -13.243], [6.324, 6.458, -13.016], [3.472, 10.849, -12.75], [5.309, 2.903, -12.831], [2.279, 7.222, -11.984], [1.689, 2.808, -12.118], [7.399, 4.612, -11.852], [3.555, 4.616, -11.576], [5.772, 8.077, -11.379], [3.816, 9.258, -11.136], [0.29, 9.023, -10.956], [5.71, 1.438, -9.855], [1.885, 1.462, -9.712], [1.919, 6.664, -9.393], [-0.048, 5.446, -9.489], [5.68, 6.736, -9.408], [7.601, 10.856, -9.502], [3.825, 10.883, -9.454], [3.827, 5.349, -9.37], [5.729, 2.595, -7.785], [1.875, 8.161, -7.599], [1.887, 2.68, -7.682], [5.702, 8.144, -7.566], [7.597, 4.0, -7.679], [3.792, 9.497, -7.58], [-0.025, 9.511, -7.579], [3.832, 3.944, -7.584], [5.712, 6.73, -5.71], [5.714, 1.375, -5.758], [1.898, 6.734, -5.731], [1.895, 1.372, -5.738], [-0.011, 0.038, -5.667], [-0.006, 5.366, -5.74], [3.808, 0.041, -5.673], [3.808, 5.379, -5.716], [0.0, 9.429, -3.81], [0.0, 4.041, -3.81], [3.81, 9.429, -3.81], [3.81, 4.041, -3.81], [1.905, 2.694, -3.81], [1.905, 8.082, -3.81], [5.715, 2.694, -3.81], [5.715, 8.082, -3.81], [1.905, 1.347, -1.905], [1.905, 6.735, -1.905], [5.715, 1.347, -1.905], [5.715, 6.735, -1.905], [3.81, 5.388, -1.905], [3.81, 0.0, -1.905], [7.62, 5.388, -1.905], [7.62, 0.0, -1.905], [3.81, 4.041, 0.0], [3.81, 9.429, 0.0], [0.0, 4.041, 0.0], [0.0, 9.429, 0.0], [5.715, 8.082, 0.0], [5.715, 2.694, 0.0], [1.905, 8.082, 0.0], [1.905, 2.694, 0.0], [5.715, 6.735, 1.905], [5.715, 1.347, 1.905], [1.905, 6.735, 1.905], [1.905, 1.347, 1.905], [0.0, 0.0, 1.905], [0.0, 5.388, 1.905], [3.81, 0.0, 1.905], [3.81, 5.388, 1.905], [0.0, 9.429, 3.81], [0.0, 4.041, 3.81], [3.81, 9.429, 3.81], [3.81, 4.041, 3.81], [1.905, 2.694, 3.81], [1.905, 8.082, 3.81], [5.715, 2.694, 3.81], [5.715, 8.082, 3.81], [1.93, 1.31, 5.702], [1.923, 6.769, 5.743], [5.702, 1.316, 5.709], [5.699, 6.776, 5.756], [3.814, 5.398, 5.732], [3.82, -0.069, 5.783], [-0.003, 5.465, 5.662], [0.004, -0.008, 5.719], [7.611, 3.973, 7.442], [7.633, 9.387, 7.597], [3.811, 4.077, 7.654], [1.937, 2.721, 7.556], [3.834, 9.432, 7.784], [5.67, 2.695, 7.59], [1.929, 8.046, 7.742], [5.735, 8.029, 7.779], [0.077, 5.282, 9.254], [7.607, 10.801, 9.404], [1.823, 1.439, 9.492], [3.781, 10.964, 9.574], [5.762, 1.418, 9.538], [1.892, 6.7, 9.628], [5.813, 6.65, 9.659], [3.836, 5.338, 9.696], [0.189, 4.212, 11.383], [5.948, 2.83, 11.439], [7.509, 9.441, 11.311], [3.976, 3.978, 11.579], [-0.01, 6.863, 11.843], [3.538, 10.742, 11.975], [2.009, 2.354, 12.043], [1.872, 9.256, 12.52], [2.848, 7.181, 13.166], [7.145, 1.459, 13.216], [5.76, 9.962, 13.286], [5.138, 7.071, 13.636], [3.041, 3.026, 14.902], [1.391, 6.313, 14.71], [0.202, 8.274, 14.755], [5.288, 4.994, 15.743], [0.25, 1.557, 15.743], [5.707, 8.168, 15.751], [0.906, 4.266, 15.715], [2.854, 8.615, 15.847], [3.236, 0.717, 15.563], [2.732, 5.871, 16.802], [0.307, 9.628, 16.935], [5.01, 2.188, 16.32], [5.216, 10.373, 17.704], [0.12, 6.812, 17.699], [2.678, 3.176, 17.847], [4.686, 7.2, 17.687], [7.151, 3.722, 17.664], [2.196, 10.95, 17.665], [-0.038, 9.365, 19.376], [2.532, 5.788, 19.304], [5.215, 2.268, 18.939], [5.709, 8.037, 19.654], [0.629, 4.464, 19.642], [3.304, 0.891, 19.672], [0.32, 1.483, 19.726], [2.837, 8.697, 19.711], [5.354, 5.106, 19.741], [5.428, 10.467, 21.398], [0.323, 6.91, 21.352], [2.848, 3.328, 21.402], [0.701, 9.862, 21.563], [3.204, 6.262, 21.537], [5.746, 2.629, 21.398], [2.622, 0.425, 21.945], [5.124, 7.586, 21.925], [0.019, 4.0, 21.914], [0.16, 1.413, 23.374], [2.722, 8.582, 23.358], [5.237, 4.966, 23.349], [7.036, 8.958, 23.405], [1.955, 5.404, 23.397], [4.577, 1.804, 23.359], [2.604, 0.422, 24.887], [5.135, 7.611, 24.92], [0.057, 4.037, 24.944], [0.708, 9.846, 25.185], [3.209, 6.289, 25.228], [5.793, 2.66, 25.216], [2.885, 3.284, 25.355], [5.414, 10.504, 25.496], [0.327, 6.912, 25.414]]}}], "notes_on_the_results": {"notes": ["in cells 1 and 2 the two interfaces together are rich in the semiconductor's anions, as the search could choose among a face's endings and add atoms; a real contact with fewer to draw on could have another barrier", "in 1 of its 2 cells the two crystals have mixed, so the interface isn't abrupt: the barrier there is that of the mixed layer found, and not of the contact's own crystal and face, and the interface energy includes the heat of that reaction, as far as this thin cell and short search let it go", "the search could add or remove atoms at the chemical potentials given, as if from a reservoir, and the interface energy includes what that gained; had the two crystals been their only source, with pure elements left over, the same cells would give 0.83 J/m², or less if those elements reacted in turn", "the calculated gap is 0.2 to 0.4 eV narrower than the measured one"]}, "run_times": ["structure search with the learned potential PET-MAD, 2 runs (157 to 171 atoms): 450 to 611 s each on 16 vCPUs (AMD EPYC, Intel Xeon).", "r²SCAN relaxation in our DFT code, 2 runs (157 to 171 atoms): 344 to 389 s each on 16 vCPUs (Intel Xeon).", "r²SCAN single point in our DFT code (157 atoms): 1,230 s on 16 vCPUs (AMD EPYC).", "r²SCAN single point in our DFT code (171 atoms): 386 s on 16 vCPUs (Intel Xeon)."]}